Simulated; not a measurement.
{"formula": "CaMo(PO4)2", "space_group": "C2/m", "property": "Bader charges", "method": {"name": "r²SCAN+U (U = 2.7 eV on Mo), with Bader's analysis of the density", "program": "our DFT code", "known_error": "In our tests on over 100 crystals, our DFT code's and VASP's mean charges of an element differed by 0.01 e in the median, and by about 0.3 e at most, in perchlorates, where our DFT code's match a calculation with all the electrons."}, "notes": ["Sites are numbered by element in the order of the structure's list, and are given only where an element's atoms differ by 0.05 e or more.", "A Bader charge is not an oxidation state: in a salt it's usually smaller, and in an alloy it also counts how the atoms share the space.", "Our own script averages the atoms' charges, and gives any maximum of the density on a bond between two like atoms of a non-metal or metalloid to those atoms.", "The remaining notes are on the crystal's structure and ground state.", "The gap in r²SCAN+U may be too narrow, but a U on Mo or W can also open a gap in a crystal that is really a metal.", "r²SCAN+U can choose the wrong magnetic order, or give one to a crystal that really has none."], "values": {"mean_charges_e": {"Ca": 1.7, "Mo": 2.49, "P": 3.88, "O": -1.49}, "charges_of_unlike_sites_e": {"O1": -1.43, "O2": -1.56, "O3": -1.49}, "mean_basin_volumes_Å3": {"Ca": 12.6, "Mo": 10.5, "P": 2.8, "O": 15.2}}, "structure": {"cell": {"a": 7.965, "b": 5.324, "c": 7.108, "beta": 91.97}, "sites": [["Ca", "2a", 0, 0, 0], ["Mo", "2c", 0, 0, 0.5], ["P", "4i", 0.3632, 0, 0.7308], ["O", "4i", 0.2425, 0, 0.5548], ["O", "4i", 0.281, 0, 0.9169], ["O", "8j", 0.0267, 0.2601, 0.2862]], "relaxed_in": "r²SCAN+U (U = 2.7 eV on Mo)", "starting_structure": "a calculated one from the Open Quantum Materials Database"}, "ground_state": {"method": "r²SCAN+U", "program": "our DFT code", "energy_above_hull_meV_per_atom": 5, "magnetic_order": "antiferromagnetic"}, "run_times": {"this_property": ["Our DFT code, r²SCAN+U single point with Bader charges (24 atoms, 144 k-points, spin-polarised): 50 s on 16 vCPUs (AMD EPYC)."]}}